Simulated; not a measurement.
{"material": "amorphous Sc₀.₇Mg₀.₃O₁.₃₅ on 4H-SiC", "family": "amorphous insulators on GaN and silicon carbide", "design": {"channel": "4H-SiC", "host": "Sc", "guest": "Mg", "share": 0.3, "nitrogen": 0}, "what": "one cell of amorphous Sc₀.₇Mg₀.₃O₁.₃₅", "formula": "Mg14Sc34O65", "method": "Quenched from the melt with the learned potential PET-MAD, which also gave the vibrations, and relaxed with its cell in r²SCAN (our DFT code). The gap with vibrations is from one snapshot, so its difference from the gap at rest is noisy. A gap is at Γ. It passes over one filled level for every 20 anions, and up to as many empty ones that are spread over fewer than ten atoms. Our DFT code is version 0.2.0, and VASP is version 6.6.1, in our patched build r10. PET-MAD gives forces in two ways, as the gradient of its energy and by a quicker direct prediction, which needn't agree with it. This cell was quenched with the gradient, and the glasses in the method's own check against measurements with the direct forces. The optical permittivity is from r²SCAN in VASP.", "check_against_measurements": {"summary": "Barriers for holes were compared with 18 photoemission values from three groups, mostly of simple oxides on GaN. A change of insulator within one group's values was 0.63 eV off, against 1.03 eV for predicting no change, but among the metal oxides alone it was hardly better than predicting no change. Barriers for electrons failed the same check (1.6 eV off, no better than no change), and oxynitrides, the interface's own dipole and the other properties are unchecked.", "properties": {"barrier for holes": {"bar": "missed, with an error in a change of 0.63 eV, where 0.5 was allowed and predicting no change gives 1.03", "least_change_taken_as_resolved": "0.65 eV"}}, "failed": {"barrier for electrons": "an error in a change of 1.63 eV, against a bar of 0.50 and 1.60 for predicting no change"}}, "known_limit": "Against 12 measured cases on GaN and SiC, ten of this method's conduction edges were within about 0.8 eV, as often high as low. MgO's was about 3 eV too low, and that of an oxide of Al and Ti 1.5 eV too high. So a change in the barrier for electrons between insulators was no better than predicting none.", "caveats": ["By our own rule, a cell is partly crystallised if its cations' strongest Bragg peak is over half a perfect crystal's. Glassy ones have 0.15 to 0.4 of it, and some lie between.", "The hybrid's gaps of these glasses can miss those of real films by about 2 eV either way. Silica's is 9.9 eV against a measured 8.9 (Afanas'ev and Stesmans, 2000), and MgO's barriers on GaN are 2.3 eV for holes and 0.1 for electrons, against a measured 1.2 and 2.8 (Supardan and colleagues, 2019)."], "quench_ps": 14.7, "partly_crystallised": false, "density_g_cm3": 3.531, "optical_permittivity_zz": 3.836, "gap_ev": {"r2scan": 4.301, "hse06": 5.397, "dielectric_dependent_pbe0": 6.246, "dielectric_dependent_pbe0_with_vibrations": 6.004}, "cations": {"Mg": {"anions_around": 4.786, "median_bond_angstrom": 2.05}, "Sc": {"anions_around": 5.824, "median_bond_angstrom": 2.1}}, "largest_force_left_ev_angstrom": 0.025, "structure_from_learned_potential": {"lattice_angstrom": [[11.109, 0.0, 0.0], [0.0, 11.109, 0.0], [0.0, 0.0, 11.109]], "sites_fractional": [["Mg", 0.9553, 0.824, 0.1501], ["O", 0.819, 0.7179, 0.1162], ["O", 0.8465, 0.7355, 0.5141], ["O", 0.5632, 0.4556, 0.7745], ["O", 0.3808, 0.2051, 0.4025], ["Mg", 0.3403, 0.9867, 0.2074], ["Mg", 0.8741, 0.5487, 0.1391], ["O", 0.7338, 0.4441, 0.103], ["O", 0.622, 0.5932, 0.5892], ["O", 0.2257, 0.8597, 0.2861], ["O", 0.1247, 0.1135, 0.9684], ["Sc", 0.1309, 0.9334, 0.6505], ["Sc", 0.0759, 0.7329, 0.8871], ["O", 0.8202, 0.2561, 0.2432], ["O", 0.7157, 0.9063, 0.2599], ["O", 0.4303, 0.6822, 0.8715], ["Sc", 0.4468, 0.5223, 0.1645], ["Sc", 0.0882, 0.9812, 0.3142], ["O", 0.4371, 0.9306, 0.8396], ["Mg", 0.2315, 0.7548, 0.1449], ["O", 0.0534, 0.5763, 0.472], ["O", 0.1626, 0.0655, 0.4683], ["Mg", 0.8777, 0.9114, 0.4667], ["Sc", 0.9328, 0.6578, 0.3669], ["Sc", 0.6358, 0.4389, 0.9458], ["Sc", 0.5821, 0.64, 0.7672], ["O", 0.4712, 0.0959, 0.1161], ["O", 0.3098, 0.6183, 0.444], ["O", 0.9009, 0.0597, 0.3729], ["O", 0.1911, 0.385, 0.4972], ["O", 0.9897, 0.3873, 0.038], ["Sc", 0.18, 0.5168, 0.3471], ["Sc", 0.83, 0.9486, 0.7469], ["O", 0.4773, 0.4018, 0.5435], ["O", 0.6734, 0.0363, 0.8076], ["O", 0.0714, 0.5506, 0.704], ["Sc", 0.5403, 0.2399, 0.5055], ["Mg", 0.3208, 0.4405, 0.6041], ["Sc", 0.6109, 0.0595, 0.9884], ["Sc", 0.8139, 0.0575, 0.2107], ["O", 0.7516, 0.7635, 0.7404], ["O", 0.3319, 0.8844, 0.0589], ["O", 0.5698, 0.7653, 0.4045], ["Sc", 0.5509, 0.9784, 0.6975], ["Mg", 0.4922, 0.5693, 0.4644], ["O", 0.0473, 0.7715, 0.6741], ["O", 0.5197, 0.7991, 0.6623], ["Mg", 0.4945, 0.1859, 0.2637], ["Sc", 0.6029, 0.9552, 0.387], ["Sc", 0.4791, 0.2646, 0.7691], ["Sc", 0.6721, 0.761, 0.5563], ["O", 0.8948, 0.1155, 0.8037], ["Sc", 0.125, 0.2234, 0.1138], ["O", 0.4497, 0.4555, 0.9932], ["O", 0.6311, 0.1375, 0.3713], ["Sc", 0.6815, 0.4258, 0.6229], ["Sc", 0.0019, 0.1593, 0.6676], ["Mg", 0.9547, 0.0408, 0.9648], ["O", 0.9533, 0.9837, 0.6142], ["Sc", 0.2819, 0.9965, 0.9176], ["O", 0.2713, 0.8422, 0.5735], ["O", 0.972, 0.0036, 0.1456], ["O", 0.9778, 0.8294, 0.3314], ["O", 0.0873, 0.7722, 0.0532], ["O", 0.1642, 0.0966, 0.7253], ["O", 0.511, 0.343, 0.1943], ["O", 0.3145, 0.6055, 0.6903], ["O", 0.6428, 0.2498, 0.6682], ["O", 0.1589, 0.3547, 0.2529], ["O", 0.9195, 0.628, 0.8753], ["O", 0.6616, 0.619, 0.9229], ["O", 0.5816, 0.246, 0.922], ["O", 0.697, 0.3532, 0.4516], ["O", 0.0344, 0.5723, 0.2264], ["Sc", 0.3342, 0.5205, 0.8634], ["Sc", 0.1709, 0.6606, 0.5921], ["O", 0.2362, 0.3278, 0.0199], ["Sc", 0.1413, 0.4852, 0.0892], ["Sc", 0.678, 0.4146, 0.275], ["Sc", 0.7803, 0.7521, 0.9428], ["O", 0.3201, 0.3632, 0.7627], ["O", 0.0514, 0.3187, 0.7535], ["Sc", 0.3569, 0.788, 0.7395], ["Sc", 0.2065, 0.2348, 0.3858], ["O", 0.5113, 0.6962, 0.1385], ["O", 0.2012, 0.1112, 0.2313], ["O", 0.8544, 0.4799, 0.6612], ["O", 0.2745, 0.5776, 0.1879], ["O", 0.9142, 0.8808, 0.8938], ["O", 0.7987, 0.3592, 0.8845], ["O", 0.3624, 0.163, 0.883], ["Mg", 0.7407, 0.2062, 0.8173], ["Sc", 0.6588, 0.7084, 0.2456], ["O", 0.1776, 0.5728, 0.935], ["O", 0.5577, 0.5456, 0.3056], ["Sc", 0.0256, 0.4214, 0.5878], ["O", 0.9519, 0.2654, 0.5271], ["Mg", 0.8283, 0.2981, 0.063], ["O", 0.4247, 0.9622, 0.3692], ["Sc", 0.9525, 0.4453, 0.85], ["Mg", 0.427, 0.269, 0.0333], ["Sc", 0.8187, 0.2171, 0.4165], ["Mg", 0.3465, 0.799, 0.4083], ["O", 0.6939, 0.9475, 0.5537], ["O", 0.6439, 0.8799, 0.9946], ["O", 0.4535, 0.1115, 0.6222], ["O", 0.7776, 0.1211, 0.0361], ["Mg", 0.3389, 0.0508, 0.4973], ["Sc", 0.4852, 0.8013, 0.9976], ["O", 0.204, 0.862, 0.8184], ["Sc", 0.9034, 0.6578, 0.6809], ["Sc", 0.2012, 0.2423, 0.8439], ["O", 0.788, 0.574, 0.3025]]}, "structure_after_r2scan": {"lattice_angstrom": [[10.96, 0.018, 0.166], [0.018, 11.098, 0.035], [0.166, 0.035, 11.249]], "sites_fractional": [["Mg", 0.9534, 0.8233, 0.1519], ["O", 0.8167, 0.7174, 0.1148], ["O", 0.8481, 0.7366, 0.518], ["O", 0.5663, 0.4556, 0.7756], ["O", 0.3805, 0.2074, 0.4053], ["Mg", 0.3411, 0.9884, 0.2052], ["Mg", 0.8735, 0.5493, 0.1437], ["O", 0.7321, 0.4472, 0.1037], ["O", 0.6176, 0.5943, 0.5877], ["O", 0.2265, 0.8599, 0.2863], ["O", 0.1248, 0.1135, 0.9704], ["Sc", 0.1316, 0.9293, 0.6548], ["Sc", 0.0728, 0.734, 0.8898], ["O", 0.8285, 0.2564, 0.2402], ["O", 0.7131, 0.9065, 0.2571], ["O", 0.4248, 0.6802, 0.8706], ["Sc", 0.4485, 0.5253, 0.1621], ["Sc", 0.0865, 0.9813, 0.3158], ["O", 0.4363, 0.9262, 0.8381], ["Mg", 0.232, 0.7564, 0.1475], ["O", 0.0523, 0.5767, 0.4728], ["O", 0.1592, 0.0668, 0.4695], ["Mg", 0.8761, 0.9137, 0.4724], ["Sc", 0.9301, 0.6575, 0.3702], ["Sc", 0.6403, 0.4408, 0.9447], ["Sc", 0.5829, 0.6404, 0.7664], ["O", 0.472, 0.0996, 0.1164], ["O", 0.3064, 0.6209, 0.4414], ["O", 0.901, 0.0584, 0.3723], ["O", 0.1912, 0.3845, 0.4951], ["O", 0.992, 0.3859, 0.0414], ["Sc", 0.1792, 0.5161, 0.3467], ["Sc", 0.832, 0.9487, 0.7528], ["O", 0.4776, 0.4019, 0.5452], ["O", 0.6727, 0.0411, 0.8067], ["O", 0.0717, 0.5443, 0.7014], ["Sc", 0.5391, 0.239, 0.5047], ["Mg", 0.3166, 0.4335, 0.6074], ["Sc", 0.6127, 0.0631, 0.9879], ["Sc", 0.8134, 0.0596, 0.2122], ["O", 0.7511, 0.7658, 0.7418], ["O", 0.332, 0.8863, 0.0582], ["O", 0.5639, 0.767, 0.4067], ["Sc", 0.5525, 0.9785, 0.6976], ["Mg", 0.4879, 0.5717, 0.4653], ["O", 0.05, 0.7675, 0.6773], ["O", 0.5215, 0.7988, 0.6646], ["Mg", 0.4941, 0.1859, 0.2643], ["Sc", 0.6016, 0.9565, 0.3873], ["Sc", 0.4847, 0.2659, 0.7725], ["Sc", 0.6696, 0.7611, 0.5536], ["O", 0.8994, 0.1141, 0.804], ["Sc", 0.1223, 0.2238, 0.1156], ["O", 0.4492, 0.4558, 0.9937], ["O", 0.6344, 0.1382, 0.3675], ["Sc", 0.6793, 0.4269, 0.6163], ["Sc", 0.0079, 0.1578, 0.6646], ["Mg", 0.9537, 0.0418, 0.9662], ["O", 0.954, 0.9817, 0.6165], ["Sc", 0.2815, 0.9946, 0.9176], ["O", 0.2745, 0.8429, 0.5735], ["O", 0.9729, 0.0021, 0.1459], ["O", 0.9745, 0.8282, 0.3305], ["O", 0.0879, 0.7638, 0.0559], ["O", 0.1691, 0.0937, 0.7262], ["O", 0.5118, 0.3446, 0.1966], ["O", 0.3162, 0.6028, 0.6886], ["O", 0.6455, 0.2506, 0.6664], ["O", 0.1594, 0.3547, 0.2525], ["O", 0.9176, 0.6277, 0.8729], ["O", 0.655, 0.6233, 0.9236], ["O", 0.586, 0.2493, 0.9227], ["O", 0.6967, 0.3529, 0.4475], ["O", 0.0324, 0.5694, 0.23], ["Sc", 0.3335, 0.5172, 0.8627], ["Sc", 0.1733, 0.6572, 0.5898], ["O", 0.2375, 0.3246, 0.0209], ["Sc", 0.1426, 0.4842, 0.0923], ["Sc", 0.6737, 0.4169, 0.2754], ["Sc", 0.7788, 0.7514, 0.9443], ["O", 0.3224, 0.3607, 0.765], ["O", 0.0539, 0.3158, 0.7511], ["Sc", 0.3555, 0.7854, 0.7386], ["Sc", 0.2043, 0.2341, 0.3856], ["O", 0.5102, 0.7, 0.1374], ["O", 0.1991, 0.1124, 0.2327], ["O", 0.8503, 0.4835, 0.6523], ["O", 0.2739, 0.5787, 0.1857], ["O", 0.918, 0.8793, 0.8958], ["O", 0.807, 0.3618, 0.8863], ["O", 0.3668, 0.1599, 0.8824], ["Mg", 0.7469, 0.2116, 0.8136], ["Sc", 0.6555, 0.7116, 0.2441], ["O", 0.1666, 0.5605, 0.9289], ["O", 0.5523, 0.5489, 0.3048], ["Sc", 0.0203, 0.4205, 0.5863], ["O", 0.9515, 0.2626, 0.527], ["Mg", 0.8285, 0.2999, 0.0626], ["O", 0.4235, 0.9677, 0.3648], ["Sc", 0.9686, 0.4481, 0.8557], ["Mg", 0.4262, 0.2708, 0.0354], ["Sc", 0.8225, 0.2192, 0.4126], ["Mg", 0.3488, 0.8011, 0.4056], ["O", 0.6922, 0.9473, 0.5497], ["O", 0.6441, 0.8825, 0.9914], ["O", 0.4559, 0.1083, 0.6185], ["O", 0.7799, 0.1211, 0.0381], ["Mg", 0.3373, 0.0505, 0.4988], ["Sc", 0.4853, 0.7998, 0.9927], ["O", 0.2014, 0.8612, 0.8205], ["Sc", 0.9019, 0.6571, 0.6818], ["Sc", 0.2017, 0.2374, 0.8438], ["O", 0.7838, 0.5775, 0.3036]]}, "run_times": ["r²SCAN and HSE06 on the channel's crystal in our DFT code (8 atoms): 8 s on 16 vCPUs (Intel Xeon).", "melt and quench of the insulator on the channel with PET-MAD, 10 runs (281 atoms): 958 to 2,313 s each on 16 vCPUs (AMD EPYC, Intel Xeon).", "r²SCAN relaxation of the stack in our DFT code, 10 runs (377 atoms): 169 to 602 s each on 16 vCPUs (AMD EPYC, Intel Xeon).", "melt, quench and vibrations of the glass with PET-MAD, on its energy's gradient, 6 runs (113 atoms): 3,272 to 5,153 s each on 4 vCPUs (AMD EPYC, Intel Xeon).", "r²SCAN relaxation of the glass in our DFT code, 6 runs (113 atoms): 91 to 219 s each on 16 vCPUs (AMD EPYC).", "levels of the glass in our DFT code, once with HSE06 and twice with dielectric-dependent PBE0, 6 runs (113 atoms): 243 to 772 s each on 16 vCPUs (AMD EPYC, Intel Xeon)."]}